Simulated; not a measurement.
{"formula": "Ba2Pt5Si", "space_group": "I4mm", "property": "plasma frequency and Fermi velocity", "method": {"name": "r²SCAN", "program": "The DFT code and BoltzTraP2 26.3.1", "known_error": "In our tests on 28 metals, its plasma frequencies missed the measured ones by 13% in the median and were mostly too high, most of all in the magnets Fe and FeSn, at 1.7 and 2.6 times the measured."}, "notes": ["BoltzTraP2 interpolated the bands from 114 irreducible k-points. The sums over the Fermi surface are at 300 K, without spin–orbit coupling. The plasma frequency is Drude's, unscreened. All electrons are taken to have one mean free path λ, which isn't calculated. Correlations that make electrons heavier are left out."], "structure": {"cell": {"a": 5.848, "c": 10.649}, "sites": [["Ba", "4b", 0, 0.5, 0], ["Pt", "2a", 0, 0, 0.0639], ["Pt", "8c", 0.2361, 0.2361, 0.2525], ["Si", "2a", 0, 0, 0.8375]], "relaxed_in": "r²SCAN", "starting_structure": "a calculated one from the Alexandria database"}, "values": {"plasma_frequency_eV": 4.22, "rms_fermi_velocity_1e5_m_per_s": 6.84, "resistivity_times_mean_free_path_1e-16_ohm_m2": 19.9, "lowest_plasma_frequency_eV": 2.24, "highest_plasma_frequency_eV": 4.93, "resistivity_times_mean_free_path_along_best_axis_1e-16_ohm_m2": 14.9, "resistivity_times_mean_free_path_along_worst_axis_1e-16_ohm_m2": 59.2}, "ground_state": {"method": "r²SCAN", "program": "dft", "energy_above_hull_meV_per_atom": 99, "magnetic_order": "none"}, "notes_on_the_results": {"notes": ["The plasma frequency is 4.93 eV in the ab plane and 2.24 along c, with a root mean square of 4.22. On their own k-mesh, these sums have 0.33 states per eV and atom at the Fermi level.", "The resistivity times λ is 14.9 × 10⁻¹⁶ Ω m² in the ab plane and 59.2 along c, with a harmonic mean of 19.9."]}, "run_times": {"this_property": ["r²SCAN single point with band energies, 2 runs (8 atoms, 245 k-points): 38 s (bands at 50 k-points) and 61 s (bands at 114 k-points) on 4 vCPUs (Intel Xeon).", "r²SCAN single point with band energies (8 atoms, 245 k-points, bands at 320 k-points): 19 s on 16 vCPUs (AMD EPYC).", "BoltzTraP2, band interpolation and Boltzmann transport, 2 runs (8 atoms, 4 bands): 4 s (114 irreducible k-points) and 5 s (50 irreducible k-points) on 4 vCPUs (AMD EPYC).", "Together these used 12 vCPU-minutes."]}}